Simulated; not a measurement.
{"formula": "Y2Zn15Al2", "space_group": "R-3m", "property": "optical response and colour of a metal", "method": {"name": "r²SCAN", "program": "dft", "known_error": "In our tests on 21 metals, its reflectance near 633 nm missed the measured one by 4 percentage points in the median, but by 19 to 28 in copper, TiN and AuAl₂, and in an earlier test by 38 in VN."}, "notes": ["The spectrum is that of independent particles, without local fields or spin–orbit coupling. The free electrons' damping isn't calculated, but taken as 0.1 eV. The transitions between bands are smeared by 0.1 eV, and their lifetimes, which would smooth peaks and dips, are left out.", "A reflectance is a flat surface's at normal incidence, and the colour is that of its mirror reflection in daylight. They and ε are means over polarisations. The film is free-standing and has that mean ε, and the sunlight is AM1.5G. The sphere is far smaller than the wavelength, and a value for a range is a mean over photon energy.", "The lowest plasmon is taken as the first energy at which ε₁ rises through zero with an ε₂ under 2, or under 5 if that zero is sharp. The strongest peak of energy loss can lie far higher. Over 8 eV ε₁ often grazes zero, so the plasmon can be many eV wide, and another zero could have counted. Its energy hasn't been tested against measurement."], "values": {"unscreened_plasma_energy_of_free_electrons_eV": 4.31, "least_unscreened_plasma_energy_over_polarisations_eV": 4.05, "polarisation_of_plasmon_and_onset": "along c", "lowest_plasmon_eV": 13.04, "interband_onset_eV": null, "reflectance_percent": {"450 nm": 70, "550 nm": 64, "633 nm": 64, "650 nm": 64}, "permittivity_at_633_nm": {"ε1": 0.35, "ε2": 41}, "interband_ε2": {"0.5 eV": 52, "0.75 eV": 43, "1 eV": 42, "1.25 eV": 38, "1.5 eV": 39, "2 eV": 40, "3 eV": 22, "5 eV": 5.0}, "colour_CIELAB": {"L*": 84, "a*": 1, "b*": -4, "C*": 4}, "sunlight_absorbed_by_an_opaque_piece_percent": 35, "daylight_through_a_10_nm_film_percent": 10, "width_of_hyperbolic_range_eV": 0.0, "absorption_of_a_small_sphere_in_water_um2_per_um3": {"400 to 700 nm": 7.6, "700 to 1350 nm": 3.3}, "mean_interband_ε2_from_800_to_2500_nm": 42}, "structure": {"cell": {"a": 8.904, "c": 12.961}, "sites": [["Y", "6c", 0, 0, 0.337], ["Zn", "9d", 0.5, 0, 0.5], ["Zn", "18f", 0.299, 0, 0], ["Zn", "18h", 0.1619, 0.8381, 0.487], ["Al", "6c", 0, 0, 0.1001]], "relaxed_in": "r²SCAN", "starting_structure": "a calculated one from the Alexandria database"}, "ground_state": {"method": "r²SCAN", "program": "dft", "energy_above_hull_meV_per_atom": 2, "magnetic_order": "none"}, "notes_on_the_results": {"notes": ["The free electrons' plasma energy is 4.31 eV (4.1 across c and 4.8 along c). The plasmon is given for light polarised along c, where the crystal conducts best. That polarisation's ε₁ first rises through zero at 1.07 eV, but with an ε₂ of 29 that is too damped to count as a plasmon. The lowest zero that is sharp, or has little loss, is the plasmon at 13.04 eV.", "For light polarised along c, the ε₂ of the transitions between bands is already over 1 at 0.3 eV, the lowest energy that is looked at, so no onset is given. A clear window, in which it stays under 1 just above the plasmon, is looked for only where the plasmon lies under 5 eV.", "At 633 nm, by axis, ε is −0.80 + 38i across c and 2.7 + 45i along c.", "The absorption of a small sphere of it in water has no strong, clear peak between 0.5 and 5 eV, but rises to 64 μm² per μm³ by 5 eV. The sphere's plasmon needs ε₁ near −3.5 and a small ε₂.", "From 0.70 eV to 1.06 eV, ε₁ is negative for one polarisation and positive for another, and that is the widest of several such stretches. But to count as hyperbolic it has to be larger in size than ε₂ in both, and no such range is 0.05 eV wide. Within that stretch it comes nearest at 0.84 eV, where ε is 9.3 + 52i across c and −8.6 + 41i along c."]}, "run_times": {"this_property": ["r²SCAN single point with independent-particle optics (19 atoms, 200 k-points, 205 bands, k·p interpolation between the k-points): 2.8 min on 4 vCPUs (AMD EPYC)."]}}